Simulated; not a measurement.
{"formula": "CdGeN2", "space_group": "I-42d", "property": "point defect", "of": {"defect": "Sb on Ge's site"}, "method": {"name": "HSE06 supercell at one k-point, with the atoms held where r²SCAN left them after a search in PBEsol, and corrected for its size", "program": "VASP 6.6.1, with our DFT code for the band gap and the permittivities, and pydefect 0.10.1 for the correction"}, "notes": ["Charges from +1 to −1 were calculated, in a supercell of 64 atoms whose images lie 9.8 Å apart. There, at one mean-value k-point, away from Γ, VASP relaxed nine defect structures with PBEsol, and then, with r²SCAN, the best at each charge that the defect held. A relaxation stops, often at its first step in the second functional, once it is predicted to gain under 4 meV more in the first or 8 meV in the second, and that gain is counted. One that runs out of steps may have up to 50 meV left. The size correction (after Kumagai and Oba) uses a static permittivity of 11.3 to 12.5 by axis.", "Only the nearest neighbours are listed, so longer bonds may be left out.", "A shallow level's depth isn't the hybrid's own, since the model takes its mass and permittivity from the study in r²SCAN.", "The remaining notes are on the crystal's structure and ground state.", "The gap in r²SCAN is typically 20 to 30% too narrow, by our tests."], "caution": "Some of these results are doubtful; see the notes after them.", "structure": {"cell": {"a": 4.92, "c": 8.624}, "sites": [["Cd", "4a", 0, 0, 0], ["Ge", "4b", 0, 0, 0.5], ["N", "8d", 0.3186, 0.25, 0.125]], "relaxed_in": "r²SCAN", "starting_structure": "a calculated one from the Materials Project"}, "values": {"host_band_gap_eV": 2.02, "stable_charges": [1, 0], "transition_levels": [{"charges": "+1/0", "above_valence_band_eV": 2.01, "below_conduction_band_eV": 0.02, "kind": "shallow donor"}]}, "ground_state": {"method": "r²SCAN", "program": "our DFT code", "energy_above_hull_meV_per_atom": 10, "magnetic_order": "none"}, "notes_on_the_results": {"notes": ["VASP then ran HSE06 on two of the defect's structures and on the perfect cell, with the atoms held. Those are the states that were stable in r²SCAN or might become so, and the hybrid hasn't tested any other charge. The valence-band top is the perfect cell's highest level, moved by r²SCAN's step from its k-point to the true top, and the gap of 2.0 eV is HSE06's by our DFT code.", "As the Fermi level rises through the gap, the defect's charge goes from +1 to 0. (+1/0) is shallow: no deeper state of its electron was found, and a hydrogen-like model with a calculated band mass of 0.16 free-electron masses binds it by roughly 0.016 eV. No negative state was found to be stable in the gap.", "Counting from the valence-band top, the study from r²SCAN's energies, in the same gap, has (+1/0) shallow, about 0.016 eV from the conduction-band bottom by a hydrogen-like model.", "At a charge of +1, it has 4 N at 1.98 Å, where Ge had 4 N at 1.86 Å.", "In HSE06 some of the charge is in a band at a charge of 0, so that state is left out.", "At a charge of −1 the extra electrons spread widely from each of the search's usual starting structures that settled in PBEsol, whose conduction band lies too low. So three distorted starting structures were relaxed again at a k-point where that band lies 1.02 eV higher. None gave a settled structure with those electrons localised in the gap. A DX centre isn't ruled out.", "These further numbers aren't settled. A state at a charge of 0 isn't counted, since some of the charge is in a band. If it is counted, then by HSE06's own states, at +1 and 0, (+1/0) lies 0.69 eV inside the conduction band. The energy of so spread an electron depends on the cell. At its one k-point, the perfect crystal's lowest empty level lies 1.16 eV above the conduction-band bottom, and the electron gains up to 0.16 eV by exchange with itself.", "The remaining notes are on the crystal's structure and ground state.", "The crystal lies 10 meV per atom above another structure of this formula, one from the Materials Project in space group Pna2_1."], "on_the_method": {"known_error": "Twenty donors' levels were 0.13 eV from measured ones on average, but the eight deeper than 0.1 eV were 0.3 off and the worst 1.2."}}, "run_times": {"this_property": ["Our DFT code, r²SCAN single point (8 atoms, 5×5×5 k-mesh): 8 s on 4 vCPUs (AMD EPYC).", "Our DFT code, HSE06 single point with band energies (8 atoms, 128 k-points, bands at 1 k-point): 18 s on 16 vCPUs (AMD EPYC).", "Our DFT code, r²SCAN single point with band energies (8 atoms, 6×6×6 k-mesh, bands at 4 k-points): 10 s on 4 vCPUs (AMD EPYC).", "Our DFT code, r²SCAN DFPT Γ-point phonons, permittivity and Born charges with their ground state (8 atoms, 200 k-points, 600-point k-mesh for the density and further k-points of its own for the field's response): 42 s on 16 vCPUs (AMD EPYC).", "pydefect, finite-size charge corrections, 9 runs: 2 s each on 4 vCPUs, summing to 18 s.", "Its runs, timed or not, include those on the perfect crystal, and the semilocal search for the defect's structures."]}}